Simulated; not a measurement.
{"formula": "Sc6AsSe5", "space_group": "C2/m", "property": "relaxed structure and formation energy", "method": {"name": "r²SCAN", "program": "dft", "known_error": "On compounds other than oxides and halides in our tests, it missed measured formation enthalpies by 0.06 eV per atom and volumes by 1.6% on average. Its competing phases and elements may have used one too. Put on one zero, their energies agreed within 0.13 meV per atom in nine of ten, but about one magnetic run in fifty ended in another state."}, "notes": ["A learned potential took the relaxation's first steps, and DFT finished it. No distortion of lower symmetry was looked for, except any that an order of spins or orbitals brings, so the crystal may be unstable against one.", "The hull is built from a list of measured and predicted phases of these elements, in the same method. Most of those were relaxed by a learned potential and then loosely by DFT, which in a few left the potential's cell as it was.", "In our tests the cohesive energies of 22 transition metals missed by 0.4 eV per atom on average, and a compound carries its elements' errors in proportion.", "The states at the Fermi level are averaged over about 0.1 eV.", "A label such as Sc1 counts that element's sites, in the structure's order.", "The formation energy is relative to hcp Sc (ferromagnetic in r²SCAN, unlike the real metal; the moments lower it by about 40 meV per atom), black As (not its usual form) and trigonal Se.", "Our list of phases has no other structure of this formula, so none was compared."], "structure": {"cell": {"a": 6.689, "b": 11.612, "c": 6.71, "beta": 109.45}, "sites": [["Sc", "4i", 0.24, 0, 0.7603], ["Sc", "8j", 0.2401, 0.1601, 0.2406], ["As", "2a", 0, 0, 0], ["Se", "2d", 0, 0.5, 0.5], ["Se", "4g", 0, 0.3335, 0], ["Se", "4h", 0, 0.1696, 0.5]], "relaxed_in": "r²SCAN", "before_relaxation": {"source": "a calculated one from the Alexandria database", "space_group": "C2/m", "cell": {"a": 6.705, "b": 11.639, "c": 6.726, "beta": 109.34}, "sites": [["Sc", "4i", 0.2422, 0, 0.7588], ["Sc", "8j", 0.2411, 0.1609, 0.241], ["As", "2a", 0, 0, 0], ["Se", "2d", 0, 0.5, 0.5], ["Se", "4g", 0, 0.3335, 0], ["Se", "4h", 0, 0.1696, 0.5]]}}, "values": {"formation_energy_eV_per_atom": -1.8, "energy_above_hull_meV_per_atom": 13, "cohesive_energy_eV_per_atom": 5.11, "band_gap_eV": 0.0, "states_at_fermi_level_per_eV_per_atom": 0.49, "unenhanced_sommerfeld_coefficient_mJ_per_K2_per_mol_of_atoms": 1.16, "density_g_per_cm3": 5.0, "volume_Å3_per_atom": 20.48, "magnetic_order": "none", "dimensions_of_bonding": 3, "is_polar": false, "nearest_neighbours_Å": {"Sc–As": 2.62, "Sc–Se": 2.74}, "neighbours": {"Sc1": "1 As at 2.62 Å and 5 Se (2 at 2.74, 2 at 2.76 and 1 at 2.85 Å) [ScAsSe₅ octahedron]", "Sc2": "1 As at 2.63 Å and 5 Se (4 at 2.74 and 1 at 2.82 Å) [ScAsSe₅ octahedron]", "As": "6 Sc (2 at 2.62 and 4 at 2.63 Å)", "Se1": "6 Sc (4 at 2.74 and 2 at 2.85 Å)", "Se2": "6 Sc at 2.74 Å", "Se3": "6 Sc (2 at 2.74, 2 at 2.76 and 2 at 2.82 Å)"}, "shortest_distances_of_other_pairs_Å": {"Sc–Sc": 3.71}, "lowest_mixture_of_other_formulas": [{"formula": "ScSe", "space_group": "P6_3/mmc", "share_of_atoms": 0.667, "formation_energy_eV_per_atom": -1.836, "structure_is_by_analogy": true}, {"formula": "Sc2AsSe", "space_group": "P6_3/mmc", "share_of_atoms": 0.333, "formation_energy_eV_per_atom": -1.767, "structure_is_from": "Alexandria"}], "energy_above_that_mixture_meV_per_atom": 13}, "notes_on_the_results": {"notes": ["The ScSe in the mixture lies 33 meV per atom below a measured form, which is in space group Fm-3m (COD 1537916).", "The relaxed crystal is itself among the listed phases, one from Alexandria.", "No lower state came from starting with parallel or opposed spins."]}, "run_times": {"relaxation_and_ground_state": ["The learned potential PET-MAD, first guess at the structure, which DFT may not use (12 atoms): 9 s on 4 vCPUs (Intel Xeon).", "r²SCAN single point, 3 runs (12 atoms): from 14 s (135 k-points, light settings) to 20 s (36 k-points, spin-polarised) on 4 vCPUs (AMD EPYC), summing to 51 s.", "r²SCAN single point, 9 runs: from 10 s (12 atoms, 135 k-points, spin-polarised, light settings) to 19 s (24 atoms, 80 k-points, spin-polarised, light settings) on 16 vCPUs (AMD EPYC), summing to 2.1 min.", "r²SCAN relaxation, 2 runs (12 atoms): 15 s (180 k-points, 5 steps) and 23 s (420 k-points, 4 steps) on 16 vCPUs (AMD EPYC).", "r²SCAN single point with band energies (12 atoms, 192 k-points, bands at 269 k-points): 18 s on 16 vCPUs (AMD EPYC).", "Together these used 53 vCPU-minutes."]}}